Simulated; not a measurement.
{"formula": "ScTa2B6", "space_group": "P6/mmm", "property": "electric field gradients and quadrupole couplings", "method": {"name": "r²SCAN", "program": "dft", "known_error": "In our tests on 74 crystals, 83 quadrupole couplings of various elements lay typically 10% from the measured ones, and within 25% four times in five, though small ones can be far off."}, "notes": ["The gradients are for atoms at rest. Vzz is the tensor's principal value of largest size. A coupling is the size of eQVzz/h, for the isotope's tabulated quadrupole moment Q (Stone, IAEA, INDC(NDS)-0833, 2021).", "Spin–orbit coupling is left out, which can move the gradients at and beside Ta. In our tests it moved some heavy elements' by next to nothing, and Bi's in Bi₂Se₃ by over half."], "caution": "Some of these results are doubtful; see the notes after them.", "values": {"sites": {"Sc": {"Vzz_1e21_V_per_m2": 0.92, "asymmetry": 0.0, "isotope": "45Sc", "quadrupole_coupling_size_MHz": 4.91, "highest_NQR_line_MHz": 1.05}, "Ta": {"Vzz_1e21_V_per_m2": 12.1, "asymmetry": 0.0, "isotope": "181Ta", "quadrupole_coupling_size_MHz": 926, "highest_NQR_line_MHz": 198}, "B": {"Vzz_1e21_V_per_m2": -0.17, "asymmetry": 0.45, "Vzz_axis": "at right angles to c (towards a neighbouring B)", "isotope": "11B", "quadrupole_coupling_size_MHz": 0.164, "highest_NQR_line_MHz": 0.085}}}, "structure": {"cell": {"a": 5.354, "c": 3.353}, "sites": [["Sc", "1a", 0, 0, 0], ["Ta", "2c", "1/3", "2/3", 0], ["B", "6k", 0.3337, 0, 0.5]], "relaxed_in": "r²SCAN", "starting_structure": "a calculated one from the Alexandria database"}, "ground_state": {"method": "r²SCAN", "program": "dft", "energy_above_hull_meV_per_atom": 15, "magnetic_order": "none"}, "notes_on_the_results": {"notes": ["By Löwdin's projections, B's p orbital along the axis of Vzz holds 0.86 electrons, and the two across it 0.89 each on average. These counts move charge from anions to cations, so they compare only between sites with like neighbours, and to about 0.03 electron. In our tests an imbalance of under 0.2 electron followed the gradient poorly.", "At Sc and Ta, a coarser mesh of k-points may change the gradient by up to a quarter, or by 0.04 × 10²¹ V/m² where it is small.", "The remaining notes are on the crystal's structure and ground state.", "The crystal lies 15 meV per atom above another structure of this formula, one from our own calculations in space group R-3m."]}, "run_times": {"this_property": ["r²SCAN single point with electric field gradients (9 atoms, 5,400 k-points): 7 s on 16 vCPUs (AMD EPYC).", "r²SCAN single point with electric field gradients (9 atoms, 2,736 k-points): 18 s on 4 vCPUs (Intel Xeon).", "r²SCAN single point (9 atoms, 1,215 k-points): 9 s on 4 vCPUs (AMD EPYC).", "Together these used 3.7 vCPU-minutes."]}}